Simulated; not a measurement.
{"formula": "Ca2FeVO6", "space_group": "P2_1/c", "property": "magnetic ordering temperature, exchange couplings and magnons", "method": {"name": "r²SCAN linear response, with a classical Monte Carlo", "program": "The DFT code and UppASD 6.0.2", "known_error": "On insulators it came within a fifth of the measured ordering temperature for 10 of 16 in our first test, but within a quarter for only 3 of 11 in a second, where it gave 0.5 to 5 times the measured one."}, "notes": ["These values belong to the calculated collinear order, which may well not be the real one, and another order would have others.", "The spins are turned slightly, with all the electrons free to relax, and the energy is mapped on E = −Σ J e·e over pairs of unit vectors, so a positive J favours parallel spins.", "The response is on a k-mesh of 48 points, with 412 empty bands and a smearing of 0.05 eV.", "The response leaves out the U with which the crystal was relaxed.", "The model leaves out anisotropy, which can hold a collinear order against a small gain.", "The Curie–Weiss temperature is much rougher than an ordering temperature, and can have the wrong sign where couplings compete.", "A coupling's neighbours are the number of such pairs that an atom of its first site has, on average.", "With the same couplings, quantum spins S would have mean-field and Curie–Weiss temperatures (S + 1)/S times as large as these classical ones.", "For Cr, Mn, Fe and Ni, r²SCAN's couplings are about 1.1 to 1.7 times too strong (judging by Alaei et al., arXiv:2504.15764). Classical spins order too low, which partly hides that in the temperature.", "The remaining notes are on the crystal's structure and ground state.", "In our tests on oxides, the gap in r²SCAN with a U missed measured ones by 0.5 eV on average, and was about as often too wide as too narrow.", "r²SCAN+U can choose the wrong magnetic order, or give one to a crystal that really has none."], "caution": "Some of these results are doubtful; see the notes after them.", "values": {"neel_temperature_K": null, "mean_field_temperature_K": null, "curie_weiss_temperature_K": -232, "model_keeps_the_order": false, "magnon_bandwidth_meV": null, "mean_spins_with_what_they_induce_μB": {"Fe": 4.92}, "chief_couplings": [{"pair": "Fe–Fe", "distance_Å": 5.32, "neighbours": 2, "spins": "opposed", "J_meV": -2.24}, {"pair": "Fe–Fe", "distance_Å": 5.35, "neighbours": 8, "spins": "half opposed", "J_meV": -2.61}, {"pair": "Fe–Fe", "distance_Å": 5.41, "neighbours": 2, "spins": "parallel", "J_meV": -2.79}, {"pair": "Fe–Fe", "distance_Å": 7.56, "neighbours": 2, "spins": "opposed", "J_meV": -4.97}, {"pair": "Fe–Fe", "distance_Å": 7.59, "neighbours": 4, "spins": "opposed", "J_meV": -4.91}]}, "structure": {"cell": {"a": 5.318, "b": 5.414, "c": 9.246, "beta": 125.19}, "sites": [["Ca", "4e", 0.2402, 0.0449, 0.7495], ["Fe", "2a", 0, 0, 0], ["V", "2d", 0.5, 0, 0.5], ["O", "4e", 0.1788, 0.201, 0.4611], ["O", "4e", 0.2599, 0.7178, 0.4592], ["O", "4e", 0.3346, 0.0181, 0.2586]], "relaxed_in": "r²SCAN+U (U = 2.5 eV on Fe and 1 eV on V)", "starting_structure": "a guess, made by putting other elements into a known structure and scaling its cell"}, "ground_state": {"method": "r²SCAN+U", "program": "dft", "energy_above_hull_meV_per_atom": 55, "magnetic_order": "antiferromagnetic"}, "notes_on_the_results": {"notes": ["In this calculation it is an insulator.", "All of one atom's couplings add up to: Fe +28.8 meV. In such a sum each counts as positive where it favours this order. The model fades them out between 7 and 14 Å, and each sum is of the faded ones, though the chief couplings are given whole. In the model, parallel spins lie 44 meV per spin above this order, with the structure held.", "Cooled in UppASD, the model ends in another collinear order, 0.78 meV per spin below this order. That gain is 5.1% of the cooled state's energy. In that state the Fe–Fe pairs at 5.35 Å that are opposed in this order have a mean cosine of 0.00, and the Fe–Fe pairs at 5.41 Å that are parallel in this order have a mean cosine of −1.00.", "In a classical Monte Carlo (UppASD) the cooled state orders at 85 K, against 117 K in mean field. Since that state isn't the collinear order that was calculated, neither of its temperatures is given as a value. Couplings from small turns may not hold so far from the calculated order, so they suggest only that turning some spins would lower it.", "In our tests this response put near neighbours' couplings up to about 4 meV too far in favour of the order that it started from. With couplings as weak as these, that can decide whether the order is stable, and raise its temperature and its magnons' energies and speeds."]}, "run_times": {"this_property": ["r²SCAN single point (40 atoms, 32 k-points, spin-polarised, light settings): 17 s on 16 vCPUs (AMD EPYC).", "r²SCAN single point with exchange couplings (40 atoms, 48 k-points, spin-polarised): 7.9 min on 16 vCPUs (AMD EPYC).", "UppASD, classical Heisenberg Monte Carlo temperature scan with the model's ground state (4 spins and 172 couplings per cell, supercells of some thousands of spins): 25 s on 16 vCPUs (Intel Xeon).", "Together these used 2.3 vCPU-hours."]}}